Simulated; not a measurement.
{"formula": "Sr2Ni2Ir", "space_group": "Immm", "property": "plasma frequency and Fermi velocity", "method": {"name": "r²SCAN", "program": "The DFT code and BoltzTraP2 26.3.1", "known_error": "In our tests on 28 metals, its plasma frequencies missed the measured ones by 13% in the median and were mostly too high, most of all in the magnets Fe and FeSn, at 1.7 and 2.6 times the measured."}, "notes": ["BoltzTraP2 interpolated the bands from 903 irreducible k-points. The sums over the Fermi surface are at 300 K, without spin–orbit coupling. The plasma frequency is Drude's, unscreened. All electrons are taken to have one mean free path λ, which isn't calculated. Correlations that make electrons heavier are left out.", "These are the figures of the magnetic order that is given, and can change much with that order."], "caution": "The crystal's structure or ground state is in some doubt; see the notes after the results.", "structure": {"cell": {"a": 4.304, "b": 5.171, "c": 9.381}, "sites": [["Sr", "4i", 0, 0, 0.3075], ["Ni", "4g", 0, 0.2313, 0], ["Ir", "2b", 0, 0.5, 0.5]], "relaxed_in": "r²SCAN", "starting_structure": "a calculated one from the Alexandria database"}, "values": {"plasma_frequency_eV": 3.58, "rms_fermi_velocity_1e5_m_per_s": 4.24, "resistivity_times_mean_free_path_1e-16_ohm_m2": 18.6, "lowest_plasma_frequency_eV": 1.18, "highest_plasma_frequency_eV": 5.35, "resistivity_times_mean_free_path_along_best_axis_1e-16_ohm_m2": 8.52, "resistivity_times_mean_free_path_along_worst_axis_1e-16_ohm_m2": 145, "spin_polarisation_of_current_percent": -5}, "ground_state": {"method": "r²SCAN", "program": "dft", "energy_above_hull_meV_per_atom": 46, "magnetic_order": "ferromagnetic", "kind_of_order_is_decided_in_this_method": false}, "notes_on_the_results": {"notes": ["The plasma frequency is 5.35 eV along a, 2.89 along b and 1.18 along c, with a root mean square of 3.58.", "The resistivity times λ is 8.52 × 10⁻¹⁶ Ω m² along a, 27.3 along b and 145 along c, with a harmonic mean of 18.6.", "The mean plasma frequency is 2.47 eV for the majority spin and 2.59 eV for the minority spin, which add in squares. In these sums the two spins have 0.22 and 0.35 states per eV and atom, with root-mean-square velocities of 4.70 and 3.92 × 10⁵ m/s. With one relaxation time, the current's spin polarisation is 5%, in favour of the minority spin.", "The remaining notes are on the crystal's structure and ground state.", "The magnetic order is undecided, since the lowest states are too close to rank with confidence. DFT often gives a metal weak moments that the real one lacks, so this one's may not be real."]}, "run_times": {"this_property": ["r²SCAN single point with band energies, 5 runs (5 atoms, 864 k-points, spin-polarised): from 15 s (bands at 132 k-points) to 21 s (bands at 320 k-points) on 16 vCPUs (AMD EPYC), summing to 91 s.", "BoltzTraP2, band interpolation and Boltzmann transport, 3 runs (5 atoms, 8 bands): from 6 s (132 irreducible k-points) to 8 s (903 irreducible k-points) on 4 vCPUs (AMD EPYC), summing to 21 s.", "Together these used 26 vCPU-minutes."]}}